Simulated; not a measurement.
{"formula": "Hf5Al3N", "space_group": "P6_3/mcm", "property": "surface energy and work function", "of": {"face": "(1 0 -1 1)", "termination": "half a plane of HfAl, with HfAl at 0.39 Å and Hf at 0.99 Å beneath it as cut"}, "method": {"name": "r²SCAN on a slab", "program": "dft", "known_error": "In our r²SCAN tests, work functions were 0.2 eV too low on average and up to 0.7 (37 faces of 16 crystals), and five elements' mean surface energies within 21% of measurement; compounds' are untested."}, "notes": ["The surface stress is rough: in our test on one face of a metal, it went from 0.8 to 1.9 N/m with the mesh and the thickness.", "The cut leaves half of one plane on each side, and a face that ends in a whole plane can have very different values.", "The cut breaks 24.9 Hf–Al (2.82 to 3.17 Å), 24.9 Hf–Hf (2.83 to 3.51 Å), 4.1 Al–Al (3.22 Å) and 4.1 Hf–N (2.30 Å) bonds per nm², for the two new faces together.", "The slab is bare and stoichiometric. A learned potential (PET-OMat) chose its cut and starting positions, from which r²SCAN relaxed it, with its middle held. A reconstruction may have been missed, and no other thickness was tried.", "The values leave out spin–orbit coupling."], "values": {"surface_energy_J_per_m2": 2.13, "work_function_eV": 3.8, "tensile_surface_stress_averaged_over_directions_N_per_m": 1.4, "outer_atoms_move_out_from_slab_middle_A": {"Hf": -0.38, "Al": -0.12}}, "structure": {"cell": {"a": 8.053, "c": 5.651}, "sites": [["Hf", "4d", "1/3", "2/3", 0], ["Hf", "6g", 0.225, 0, 0.25], ["Al", "6g", 0.5962, 0, 0.25], ["N", "2b", 0, 0, 0]], "relaxed_in": "r²SCAN", "starting_structure": "a calculated one from the Materials Project", "slab": {"atoms": 108, "thickness_A": 13.2, "surface_cell": {"a": 8.05, "b": 17.95, "gamma": 90.0}}}, "ground_state": {"method": "r²SCAN", "program": "dft", "energy_above_hull_meV_per_atom": 50, "magnetic_order": "none"}, "notes_on_the_results": {"notes": ["Another cut of this face gives 2.08 J/m², as the mean of its two sides."]}, "run_times": {"this_property": ["The learned potential PET-OMat, first guess at the structure, which DFT may not use (18 atoms): 7 s on 4 vCPUs (AMD EPYC).", "The learned potential PET-OMat, screening and relaxations of candidate slabs, 4 runs (at most 112 atoms): from 95 s (1 face) to 4.1 min (12 faces) on 16 vCPUs (AMD EPYC), summing to 9.3 min.", "r²SCAN relaxation in a fixed cell, 6 runs (cell with vacuum): from 27 s (36 atoms, 25 k-points, 5 steps) to 8.5 min (108 atoms, 15 k-points, 7 steps) on 16 vCPUs (AMD EPYC), summing to 17 min.", "r²SCAN single point, 11 runs: from 12 s (18 atoms, 588 k-points) to 7.7 min (108 atoms, 28 k-points, cell with vacuum) on 16 vCPUs (AMD EPYC), summing to 21 min.", "Together these used 13 vCPU-hours.", "These runs were for 6 cuts of its faces together."]}}